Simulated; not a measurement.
{"material": "amorphous Sn₀.₆Ta₀.₄O₂.₂ on 4H-SiC", "family": "amorphous insulators on GaN and silicon carbide", "design": {"channel": "4H-SiC", "host": "Sn", "guest": "Ta", "share": 0.4, "nitrogen": 0}, "what": "one periodic stack of amorphous Sn₀.₆Ta₀.₄O₂.₂ and 4H-SiC(0001), with two interfaces", "formula": "Sn18Ta12C120H24O78Si120", "method": "Quenched from the melt with the learned potential PET-MAD, and partly relaxed in r²SCAN with the channel's inner planes held. The barriers use this stack's line-up, HSE06 edges for the channel, and dielectric-dependent PBE0 edges for the vibrating glass. The channel is two mirrored halves, whose backs are capped with hydrogen and face each other across a gap.", "check_against_measurements": {"summary": "Barriers for holes were compared with 18 photoemission values from three groups, mostly of simple oxides on GaN. A change of insulator within one group's values was 0.63 eV off, against 1.03 eV for predicting no change, but among the metal oxides alone it was hardly better than predicting no change. Barriers for electrons failed the same check (1.6 eV off, no better than no change), and oxynitrides, the interface's own dipole and the other properties are unchecked.", "properties": {"barrier for holes": {"bar": "missed, with an error in a change of 0.63 eV, where 0.5 was allowed and predicting no change gives 1.03", "least_change_taken_as_resolved": "0.65 eV"}}, "failed": {"barrier for electrons": "an error in a change of 1.63 eV, against a bar of 0.50 and 1.60 for predicting no change"}}, "known_limit": "Against 12 measured cases on GaN and SiC, ten of this method's conduction edges were within about 0.8 eV, as often high as low. MgO's was about 3 eV too low, and that of an oxide of Al and Ti 1.5 eV too high. So a change in the barrier for electrons between insulators was no better than predicting none.", "caveats": ["By our own rule, a cell is partly crystallised if its cations' strongest Bragg peak is over half a perfect crystal's. Glassy ones have 0.15 to 0.4 of it, and some lie between.", "The hybrid's gaps of these glasses can miss those of real films by about 2 eV either way. Silica's is 9.9 eV against a measured 8.9 (Afanas'ev and Stesmans, 2000), and MgO's barriers on GaN are 2.3 eV for holes and 0.1 for electrons, against a measured 1.2 and 2.8 (Supardan and colleagues, 2019)."], "quench_ps": 14.1, "partly_crystallised": false, "strongest_bragg_peak_of_the_cations": 0.266, "barriers_ev": {"electrons": -0.842, "holes": 2.138}, "r2scan_gap_at_one_k_point_ev": 1.667, "largest_force_left_ev_angstrom": 0.093, "structure_from_learned_potential": {"lattice_angstrom": [[9.228, 5.328, 0.0], [-9.228, 5.328, 0.0], [0.0, 0.0, 45.439]], "sites_fractional": [["Si", 0.9972, 0.5006, 0.6034], ["Si", 0.1698, 0.8397, 0.604], ["Si", 0.0007, 0.0067, 0.6012], ["Si", 0.1669, 0.3356, 0.6038], ["Si", 0.3299, 0.6659, 0.6039], ["Si", 0.3331, 0.1687, 0.602], ["Si", 0.4998, 0.5014, 0.6044], ["Si", 0.6635, 0.8384, 0.6034], ["Si", 0.4989, 0.0021, 0.6025], ["Si", 0.6626, 0.334, 0.6024], ["Si", 0.8349, 0.6776, 0.6053], ["Si", 0.8289, 0.1676, 0.6025], ["C", 0.1636, 0.6677, 0.5901], ["C", 0.3342, 0.0027, 0.5885], ["C", 0.1681, 0.1719, 0.5886], ["C", 0.3338, 0.5015, 0.5897], ["C", 0.4963, 0.8339, 0.5895], ["C", 0.4997, 0.3369, 0.5889], ["C", 0.6658, 0.6708, 0.5906], ["C", 0.8301, 0.0022, 0.5886], ["C", 0.6641, 0.1691, 0.5884], ["C", 0.8318, 0.505, 0.591], ["C", 0.0011, 0.8373, 0.5895], ["C", 0.9986, 0.3348, 0.5896], ["Si", 0.1659, 0.6667, 0.5482], ["Si", 0.3334, 0.0002, 0.5475], ["Si", 0.1671, 0.168, 0.5475], ["Si", 0.3336, 0.5002, 0.5482], ["Si", 0.4992, 0.833, 0.5479], ["Si", 0.4999, 0.3341, 0.5477], ["Si", 0.6665, 0.6675, 0.5485], ["Si", 0.8324, 0.0001, 0.5475], ["Si", 0.6659, 0.1669, 0.5474], ["Si", 0.8333, 0.5014, 0.5484], ["Si", 0.0001, 0.8335, 0.548], ["Si", 1.0, 0.3336, 0.548], ["C", 0.1667, 0.5, 0.5339], ["C", 0.3333, 0.8333, 0.5339], ["C", 0.1667, 1.0, 0.5339], ["C", 0.3333, 0.3333, 0.5339], ["C", 0.5, 0.6667, 0.5339], ["C", 0.5, 0.1667, 0.5339], ["C", 0.6667, 0.5, 0.5339], ["C", 0.8333, 0.8333, 0.5339], ["C", 0.6667, 1.0, 0.5339], ["C", 0.8333, 0.3333, 0.5339], ["C", 0.0, 0.6667, 0.5339], ["C", 0.0, 0.1667, 0.5339], ["Si", 0.1667, 0.5, 0.4923], ["Si", 0.3333, 0.8333, 0.4923], ["Si", 0.1667, 1.0, 0.4923], ["Si", 0.3333, 0.3333, 0.4923], ["Si", 0.5, 0.6667, 0.4923], ["Si", 0.5, 0.1667, 0.4923], ["Si", 0.6667, 0.5, 0.4923], ["Si", 0.8333, 0.8333, 0.4923], ["Si", 0.6667, 1.0, 0.4923], ["Si", 0.8333, 0.3333, 0.4923], ["Si", 0.0, 0.6667, 0.4923], ["Si", 0.0, 0.1667, 0.4923], ["C", 0.1667, 0.6667, 0.4784], ["C", 0.3333, 0.0, 0.4784], ["C", 0.1667, 0.1667, 0.4784], ["C", 0.3333, 0.5, 0.4784], ["C", 0.5, 0.8333, 0.4784], ["C", 0.5, 0.3333, 0.4784], ["C", 0.6667, 0.6667, 0.4784], ["C", 0.8333, 0.0, 0.4784], ["C", 0.6667, 0.1667, 0.4784], ["C", 0.8333, 0.5, 0.4784], ["C", 0.0, 0.8333, 0.4784], ["C", 0.0, 0.3333, 0.4784], ["Si", 0.1667, 0.6667, 0.4368], ["Si", 0.3333, 0.0, 0.4368], ["Si", 0.1667, 0.1667, 0.4368], ["Si", 0.3333, 0.5, 0.4368], ["Si", 0.5, 0.8333, 0.4368], ["Si", 0.5, 0.3333, 0.4368], ["Si", 0.6667, 0.6667, 0.4368], ["Si", 0.8333, 0.0, 0.4368], ["Si", 0.6667, 0.1667, 0.4368], ["Si", 0.8333, 0.5, 0.4368], ["Si", 0.0, 0.8333, 0.4368], ["Si", 0.0, 0.3333, 0.4368], ["C", 1.0, 0.5, 0.4231], ["C", 0.1667, 0.8333, 0.4231], ["C", 0.0, 0.0, 0.4231], ["C", 0.1667, 0.3333, 0.4231], ["C", 0.3333, 0.6667, 0.4231], ["C", 0.3333, 0.1667, 0.4231], ["C", 0.5, 0.5, 0.4231], ["C", 0.6667, 0.8333, 0.4231], ["C", 0.5, 1.0, 0.4231], ["C", 0.6667, 0.3333, 0.4231], ["C", 0.8333, 0.6667, 0.4231], ["C", 0.8333, 0.1667, 0.4231], ["Si", 1.0, 0.5, 0.3814], ["Si", 0.1667, 0.8333, 0.3814], ["Si", 0.0, 0.0, 0.3814], ["Si", 0.1667, 0.3333, 0.3814], ["Si", 0.3333, 0.6667, 0.3814], ["Si", 0.3333, 0.1667, 0.3814], ["Si", 0.5, 0.5, 0.3814], ["Si", 0.6667, 0.8333, 0.3814], ["Si", 0.5, 1.0, 0.3814], ["Si", 0.6667, 0.3333, 0.3814], ["Si", 0.8333, 0.6667, 0.3814], ["Si", 0.8333, 0.1667, 0.3814], ["C", 0.1667, 0.6667, 0.3676], ["C", 0.3333, 0.0, 0.3676], ["C", 0.1667, 0.1667, 0.3676], ["C", 0.3333, 0.5, 0.3676], ["C", 0.5, 0.8333, 0.3676], ["C", 0.5, 0.3333, 0.3676], ["C", 0.6667, 0.6667, 0.3676], ["C", 0.8333, 0.0, 0.3676], ["C", 0.6667, 0.1667, 0.3676], ["C", 0.8333, 0.5, 0.3676], ["C", 0.0, 0.8333, 0.3676], ["C", 0.0, 0.3333, 0.3676], ["H", 0.1667, 0.6667, 0.344], ["H", 0.3333, 0.0, 0.344], ["H", 0.1667, 0.1667, 0.344], ["H", 0.3333, 0.5, 0.344], ["H", 0.5, 0.8333, 0.344], ["H", 0.5, 0.3333, 0.344], ["H", 0.6667, 0.6667, 0.344], ["H", 0.8333, 0.0, 0.344], ["H", 0.6667, 0.1667, 0.344], ["H", 0.8333, 0.5, 0.344], ["H", 0.0, 0.8333, 0.344], ["H", 0.0, 0.3333, 0.344], ["Si", 0.0001, 0.5078, 0.9997], ["Si", 0.1654, 0.8378, 0.0029], ["Si", 0.0024, 0.0062, 0.9991], ["Si", 0.1699, 0.338, 0.9991], ["Si", 0.3303, 0.6711, 0.0007], ["Si", 0.3348, 0.1699, 0.9982], ["Si", 0.5001, 0.5079, 0.9985], ["Si", 0.6696, 0.8373, 0.9999], ["Si", 0.4989, 0.007, 0.9987], ["Si", 0.6709, 0.338, 0.9994], ["Si", 0.8307, 0.6645, 0.0007], ["Si", 0.8345, 0.1699, 1.0], ["C", 0.166, 0.6703, 0.0153], ["C", 0.334, 0.0058, 0.0142], ["C", 0.1701, 0.1717, 0.0131], ["C", 0.3332, 0.5045, 0.0136], ["C", 0.5002, 0.8383, 0.0126], ["C", 0.5013, 0.3378, 0.0119], ["C", 0.6663, 0.6692, 0.014], ["C", 0.8356, 0.0046, 0.0138], ["C", 0.6677, 0.17, 0.0134], ["C", 0.8333, 0.5009, 0.0149], ["C", 0.9963, 0.836, 0.0138], ["C", 0.0023, 0.3384, 0.0125], ["Si", 0.1664, 0.6668, 0.056], ["Si", 0.3339, 0.0017, 0.0554], ["Si", 0.1676, 0.1676, 0.0549], ["Si", 0.3333, 0.5005, 0.0552], ["Si", 0.5, 0.8344, 0.0548], ["Si", 0.5001, 0.3341, 0.0545], ["Si", 0.6663, 0.6668, 0.0553], ["Si", 0.8339, 0.0008, 0.0552], ["Si", 0.6668, 0.1671, 0.0551], ["Si", 0.8332, 0.4998, 0.0557], ["Si", 0.9988, 0.8338, 0.0554], ["Si", 0.0006, 0.3343, 0.0548], ["C", 0.1667, 0.5, 0.0691], ["C", 0.3333, 0.8333, 0.0691], ["C", 0.1667, 1.0, 0.0691], ["C", 0.3333, 0.3333, 0.0691], ["C", 0.5, 0.6667, 0.0691], ["C", 0.5, 0.1667, 0.0691], ["C", 0.6667, 0.5, 0.0691], ["C", 0.8333, 0.8333, 0.0691], ["C", 0.6667, 1.0, 0.0691], ["C", 0.8333, 0.3333, 0.0691], ["C", 0.0, 0.6667, 0.0691], ["C", 0.0, 0.1667, 0.0691], ["Si", 0.1667, 0.5, 0.1108], ["Si", 0.3333, 0.8333, 0.1108], ["Si", 0.1667, 1.0, 0.1108], ["Si", 0.3333, 0.3333, 0.1108], ["Si", 0.5, 0.6667, 0.1108], ["Si", 0.5, 0.1667, 0.1108], ["Si", 0.6667, 0.5, 0.1108], ["Si", 0.8333, 0.8333, 0.1108], ["Si", 0.6667, 1.0, 0.1108], ["Si", 0.8333, 0.3333, 0.1108], ["Si", 0.0, 0.6667, 0.1108], ["Si", 0.0, 0.1667, 0.1108], ["C", 0.1667, 0.6667, 0.1247], ["C", 0.3333, 0.0, 0.1247], ["C", 0.1667, 0.1667, 0.1247], ["C", 0.3333, 0.5, 0.1247], ["C", 0.5, 0.8333, 0.1247], ["C", 0.5, 0.3333, 0.1247], ["C", 0.6667, 0.6667, 0.1247], ["C", 0.8333, 0.0, 0.1247], ["C", 0.6667, 0.1667, 0.1247], ["C", 0.8333, 0.5, 0.1247], ["C", 0.0, 0.8333, 0.1247], ["C", 0.0, 0.3333, 0.1247], ["Si", 0.1667, 0.6667, 0.1662], ["Si", 0.3333, 0.0, 0.1662], ["Si", 0.1667, 0.1667, 0.1662], ["Si", 0.3333, 0.5, 0.1662], ["Si", 0.5, 0.8333, 0.1662], ["Si", 0.5, 0.3333, 0.1662], ["Si", 0.6667, 0.6667, 0.1662], ["Si", 0.8333, 0.0, 0.1662], ["Si", 0.6667, 0.1667, 0.1662], ["Si", 0.8333, 0.5, 0.1662], ["Si", 0.0, 0.8333, 0.1662], ["Si", 0.0, 0.3333, 0.1662], ["C", 1.0, 0.5, 0.18], ["C", 0.1667, 0.8333, 0.18], ["C", 0.0, 0.0, 0.18], ["C", 0.1667, 0.3333, 0.18], ["C", 0.3333, 0.6667, 0.18], ["C", 0.3333, 0.1667, 0.18], ["C", 0.5, 0.5, 0.18], ["C", 0.6667, 0.8333, 0.18], ["C", 0.5, 1.0, 0.18], ["C", 0.6667, 0.3333, 0.18], ["C", 0.8333, 0.6667, 0.18], ["C", 0.8333, 0.1667, 0.18], ["Si", 1.0, 0.5, 0.2216], ["Si", 0.1667, 0.8333, 0.2216], ["Si", 0.0, 0.0, 0.2216], ["Si", 0.1667, 0.3333, 0.2216], ["Si", 0.3333, 0.6667, 0.2216], ["Si", 0.3333, 0.1667, 0.2216], ["Si", 0.5, 0.5, 0.2216], ["Si", 0.6667, 0.8333, 0.2216], ["Si", 0.5, 1.0, 0.2216], ["Si", 0.6667, 0.3333, 0.2216], ["Si", 0.8333, 0.6667, 0.2216], ["Si", 0.8333, 0.1667, 0.2216], ["C", 0.1667, 0.6667, 0.2355], ["C", 0.3333, 0.0, 0.2355], ["C", 0.1667, 0.1667, 0.2355], ["C", 0.3333, 0.5, 0.2355], ["C", 0.5, 0.8333, 0.2355], ["C", 0.5, 0.3333, 0.2355], ["C", 0.6667, 0.6667, 0.2355], ["C", 0.8333, 0.0, 0.2355], ["C", 0.6667, 0.1667, 0.2355], ["C", 0.8333, 0.5, 0.2355], ["C", 0.0, 0.8333, 0.2355], ["C", 0.0, 0.3333, 0.2355], ["H", 0.1667, 0.6667, 0.2591], ["H", 0.3333, 0.0, 0.2591], ["H", 0.1667, 0.1667, 0.2591], ["H", 0.3333, 0.5, 0.2591], ["H", 0.5, 0.8333, 0.2591], ["H", 0.5, 0.3333, 0.2591], ["H", 0.6667, 0.6667, 0.2591], ["H", 0.8333, 0.0, 0.2591], ["H", 0.6667, 0.1667, 0.2591], ["H", 0.8333, 0.5, 0.2591], ["H", 0.0, 0.8333, 0.2591], ["H", 0.0, 0.3333, 0.2591], ["O", 0.0917, 0.417, 0.8558], ["O", 0.797, 0.962, 0.9099], ["Ta", 0.7943, 0.5102, 0.9325], ["Ta", 0.8362, 0.1732, 0.923], ["Sn", 0.2266, 0.7513, 0.7195], ["Sn", 0.9621, 0.4433, 0.7753], ["O", 0.0136, 0.0212, 0.9637], ["Sn", 0.3137, 0.624, 0.7847], ["O", 0.6368, 0.0531, 0.7991], ["O", 0.7527, 0.4464, 0.6872], ["O", 0.4515, 0.6098, 0.8116], ["Sn", 0.1655, 0.4931, 0.6638], ["O", 0.092, 0.9847, 0.9064], ["O", 0.9998, 0.5314, 0.9643], ["O", 0.276, 0.8645, 0.9143], ["O", 0.8072, 0.1638, 0.6381], ["O", 0.0735, 0.9404, 0.8543], ["O", 0.1563, 0.7318, 0.8658], ["O", 0.4315, 0.2056, 0.6914], ["O", 0.0179, 0.1893, 0.9096], ["Ta", 0.8055, 0.5794, 0.7204], ["O", 0.4954, 0.5257, 0.9629], ["O", 0.8248, 0.4573, 0.7458], ["O", 0.0502, 0.1043, 0.7257], ["O", 0.1561, 0.6115, 0.7555], ["O", 0.4581, 0.6707, 0.7505], ["O", 0.3205, 0.6562, 0.6394], ["O", 0.3699, 0.1312, 0.8969], ["O", 0.4767, 0.685, 0.9137], ["O", 0.3438, 0.1735, 0.6374], ["Sn", 0.8095, 0.3137, 0.6655], ["O", 0.8807, 0.2283, 0.7553], ["O", 0.6578, 0.329, 0.639], ["Sn", 0.1626, 0.1563, 0.9344], ["O", 0.8148, 0.637, 0.9654], ["O", 0.9898, 0.4851, 0.6408], ["Sn", 0.4428, 0.3317, 0.8766], ["O", 0.9919, 0.8804, 0.7662], ["O", 0.5034, 0.4977, 0.6404], ["O", 0.5554, 0.7905, 0.6957], ["O", 0.6432, 0.1031, 0.9126], ["O", 0.3724, 0.0034, 0.8486], ["O", 0.0073, 0.1512, 0.7997], ["Sn", 0.3079, 0.0207, 0.6679], ["O", 0.3356, 0.1681, 0.9608], ["Ta", 0.6243, 0.737, 0.7291], ["O", 0.3288, 0.805, 0.7973], ["O", 0.7511, 0.8474, 0.8044], ["O", 0.8385, 0.1734, 0.9637], ["O", 0.7846, 0.8131, 0.8642], ["O", 0.1864, 0.8544, 0.6392], ["O", 0.5441, 0.8326, 0.8511], ["O", 0.238, 0.9373, 0.7333], ["O", 0.7225, 0.6458, 0.7535], ["O", 0.8265, 0.3351, 0.8093], ["Sn", 0.476, 0.9316, 0.825], ["O", 0.1841, 0.3396, 0.9623], ["O", 0.8383, 0.6981, 0.6414], ["Ta", 0.06, 0.933, 0.7278], ["O", 0.8636, 0.5061, 0.8638], ["O", 0.9505, 0.1269, 0.854], ["Sn", 0.5065, 0.1599, 0.9318], ["O", 0.1863, 0.5552, 0.9156], ["Ta", 0.1714, 0.7079, 0.9391], ["Sn", 0.8057, 0.045, 0.7854], ["O", 0.5753, 0.3206, 0.8453], ["Sn", 0.899, 0.8791, 0.6656], ["Ta", 0.6014, 0.9497, 0.6704], ["O", 0.6824, 0.8478, 0.9649], ["O", 0.918, 0.5951, 0.7987], ["Sn", 0.0431, 0.5286, 0.8826], ["O", 0.0052, 0.0263, 0.6361], ["O", 0.1359, 0.4367, 0.7973], ["Sn", 0.8887, 0.1451, 0.716], ["O", 0.2363, 0.5919, 0.7005], ["O", 0.3868, 0.9003, 0.6886], ["O", 0.814, 0.9998, 0.6824], ["O", 0.6088, 0.3639, 0.9124], ["O", 0.517, 0.5413, 0.8675], ["O", 0.1029, 0.9527, 0.6841], ["O", 0.6811, 0.3411, 0.963], ["Ta", 0.2199, 0.9238, 0.876], ["O", 0.5047, 0.0007, 0.639], ["Ta", 0.1065, 0.2842, 0.8314], ["Ta", 0.7599, 0.4446, 0.8301], ["O", 0.8472, 0.7965, 0.7083], ["Sn", 0.6731, 0.7641, 0.9263], ["Ta", 0.5982, 0.6933, 0.8411], ["O", 0.9943, 0.642, 0.9162], ["Ta", 0.9441, 0.9825, 0.8778], ["O", 0.6867, 0.1322, 0.6921], ["O", 0.4931, 0.021, 0.9634], ["O", 0.6617, 0.8551, 0.6396], ["O", 0.266, 0.2796, 0.846], ["O", 0.7421, 0.9369, 0.744], ["O", 0.7477, 0.6376, 0.9135], ["Sn", 0.336, 0.5121, 0.935], ["O", 0.7032, 0.5933, 0.8213], ["O", 0.1668, 0.3399, 0.6398], ["O", 0.3067, 0.6629, 0.9644], ["O", 0.0112, 0.7009, 0.7152], ["Sn", 0.5412, 0.3919, 0.6716], ["O", 0.9777, 0.3322, 0.6897], ["O", 0.3164, 0.3399, 0.9118], ["Sn", 0.8432, 0.7314, 0.7912], ["O", 0.8823, 0.3671, 0.9128], ["O", 0.6061, 0.5546, 0.7048], ["O", 0.1645, 0.8347, 0.9674]]}, "structure_after_r2scan": {"lattice_angstrom": [[9.228, 5.328, 0.0], [-9.228, 5.328, 0.0], [0.0, 0.0, 45.439]], "sites_fractional": [["Si", 0.998, 0.4971, 0.6035], ["Si", 0.1703, 0.8354, 0.6036], ["Si", 0.0019, 0.0026, 0.6015], ["Si", 0.1682, 0.3318, 0.6033], ["Si", 0.3307, 0.6629, 0.6037], ["Si", 0.3339, 0.1654, 0.6023], ["Si", 0.5007, 0.4974, 0.6046], ["Si", 0.6636, 0.8339, 0.6029], ["Si", 0.4998, 0.999, 0.6028], ["Si", 0.6641, 0.3303, 0.6022], ["Si", 0.8357, 0.6733, 0.605], ["Si", 0.8306, 0.1634, 0.6021], ["C", 0.1641, 0.6642, 0.5901], ["C", 0.3351, 0.9999, 0.5888], ["C", 0.1687, 0.168, 0.5887], ["C", 0.3351, 0.499, 0.5898], ["C", 0.4967, 0.8314, 0.5895], ["C", 0.5004, 0.3334, 0.5891], ["C", 0.6662, 0.667, 0.5907], ["C", 0.8316, 0.9983, 0.5888], ["C", 0.6653, 0.1655, 0.5886], ["C", 0.8326, 0.5016, 0.5911], ["C", 0.0019, 0.8339, 0.5895], ["C", 0.9995, 0.3318, 0.5896], ["Si", 0.1659, 0.6659, 0.5481], ["Si", 0.3337, 0.9998, 0.5476], ["Si", 0.1673, 0.1673, 0.5475], ["Si", 0.3341, 0.4998, 0.5481], ["Si", 0.499, 0.8327, 0.5478], ["Si", 0.4999, 0.3334, 0.5477], ["Si", 0.6665, 0.6667, 0.5484], ["Si", 0.8327, 0.9995, 0.5475], ["Si", 0.6658, 0.1662, 0.5474], ["Si", 0.8336, 0.5009, 0.5483], ["Si", 0.0002, 0.833, 0.548], ["Si", 0.0001, 0.3331, 0.5479], ["C", 0.1667, 0.5, 0.5339], ["C", 0.3333, 0.8333, 0.5339], ["C", 0.1667, 1.0, 0.5339], ["C", 0.3333, 0.3333, 0.5339], ["C", 0.5, 0.6667, 0.5339], ["C", 0.5, 0.1667, 0.5339], ["C", 0.6667, 0.5, 0.5339], ["C", 0.8333, 0.8333, 0.5339], ["C", 0.6667, 1.0, 0.5339], ["C", 0.8333, 0.3333, 0.5339], ["C", 0.0, 0.6667, 0.5339], ["C", 0.0, 0.1667, 0.5339], ["Si", 0.1667, 0.5, 0.4923], ["Si", 0.3333, 0.8333, 0.4923], ["Si", 0.1667, 1.0, 0.4923], ["Si", 0.3333, 0.3333, 0.4923], ["Si", 0.5, 0.6667, 0.4923], ["Si", 0.5, 0.1667, 0.4923], ["Si", 0.6667, 0.5, 0.4923], ["Si", 0.8333, 0.8333, 0.4923], ["Si", 0.6667, 1.0, 0.4923], ["Si", 0.8333, 0.3333, 0.4923], ["Si", 0.0, 0.6667, 0.4923], ["Si", 0.0, 0.1667, 0.4923], ["C", 0.1667, 0.6667, 0.4784], ["C", 0.3333, 0.0, 0.4784], ["C", 0.1667, 0.1667, 0.4784], ["C", 0.3333, 0.5, 0.4784], ["C", 0.5, 0.8333, 0.4784], ["C", 0.5, 0.3333, 0.4784], ["C", 0.6667, 0.6667, 0.4784], ["C", 0.8333, 0.0, 0.4784], ["C", 0.6667, 0.1667, 0.4784], ["C", 0.8333, 0.5, 0.4784], ["C", 0.0, 0.8333, 0.4784], ["C", 0.0, 0.3333, 0.4784], ["Si", 0.1667, 0.6667, 0.4368], ["Si", 0.3333, 0.0, 0.4368], ["Si", 0.1667, 0.1667, 0.4368], ["Si", 0.3333, 0.5, 0.4368], ["Si", 0.5, 0.8333, 0.4368], ["Si", 0.5, 0.3333, 0.4368], ["Si", 0.6667, 0.6667, 0.4368], ["Si", 0.8333, 0.0, 0.4368], ["Si", 0.6667, 0.1667, 0.4368], ["Si", 0.8333, 0.5, 0.4368], ["Si", 0.0, 0.8333, 0.4368], ["Si", 0.0, 0.3333, 0.4368], ["C", 1.0, 0.5, 0.4231], ["C", 0.1667, 0.8333, 0.4231], ["C", 0.0, 0.0, 0.4231], ["C", 0.1667, 0.3333, 0.4231], ["C", 0.3333, 0.6667, 0.4231], ["C", 0.3333, 0.1667, 0.4231], ["C", 0.5, 0.5, 0.4231], ["C", 0.6667, 0.8333, 0.4231], ["C", 0.5, 1.0, 0.4231], ["C", 0.6667, 0.3333, 0.4231], ["C", 0.8333, 0.6667, 0.4231], ["C", 0.8333, 0.1667, 0.4231], ["Si", 1.0, 0.5, 0.3814], ["Si", 0.1667, 0.8333, 0.3814], ["Si", 0.0, 0.0, 0.3814], ["Si", 0.1667, 0.3333, 0.3814], ["Si", 0.3333, 0.6667, 0.3814], ["Si", 0.3333, 0.1667, 0.3814], ["Si", 0.5, 0.5, 0.3814], ["Si", 0.6667, 0.8333, 0.3814], ["Si", 0.5, 1.0, 0.3814], ["Si", 0.6667, 0.3333, 0.3814], ["Si", 0.8333, 0.6667, 0.3814], ["Si", 0.8333, 0.1667, 0.3814], ["C", 0.1667, 0.6667, 0.3676], ["C", 0.3333, 0.0, 0.3676], ["C", 0.1667, 0.1667, 0.3676], ["C", 0.3333, 0.5, 0.3676], ["C", 0.5, 0.8333, 0.3676], ["C", 0.5, 0.3333, 0.3676], ["C", 0.6667, 0.6667, 0.3676], ["C", 0.8333, 0.0, 0.3676], ["C", 0.6667, 0.1667, 0.3676], ["C", 0.8333, 0.5, 0.3676], ["C", 0.0, 0.8333, 0.3676], ["C", 0.0, 0.3333, 0.3676], ["H", 0.1667, 0.6667, 0.344], ["H", 0.3333, 0.0, 0.344], ["H", 0.1667, 0.1667, 0.344], ["H", 0.3333, 0.5, 0.344], ["H", 0.5, 0.8333, 0.344], ["H", 0.5, 0.3333, 0.344], ["H", 0.6667, 0.6667, 0.344], ["H", 0.8333, 0.0, 0.344], ["H", 0.6667, 0.1667, 0.344], ["H", 0.8333, 0.5, 0.344], ["H", 0.0, 0.8333, 0.344], ["H", 0.0, 0.3333, 0.344], ["Si", 0.9983, 0.5024, 0.0002], ["Si", 0.165, 0.833, 0.0025], ["Si", 0.0016, 0.001, 0.9994], ["Si", 0.1693, 0.3327, 0.9991], ["Si", 0.3298, 0.6659, 0.0009], ["Si", 0.3344, 0.1651, 0.9985], ["Si", 0.5003, 0.5039, 0.9987], ["Si", 0.6686, 0.8335, 0.0002], ["Si", 0.4984, 0.0017, 0.9992], ["Si", 0.6698, 0.3335, 1.0], ["Si", 0.8303, 0.6608, 0.0009], ["Si", 0.8339, 0.1656, 0.0001], ["C", 0.1655, 0.6661, 0.0151], ["C", 0.3331, 0.0011, 0.0141], ["C", 0.1693, 0.1672, 0.0132], ["C", 0.3329, 0.5, 0.0135], ["C", 0.4993, 0.8338, 0.0127], ["C", 0.5007, 0.3342, 0.0119], ["C", 0.6662, 0.6661, 0.0139], ["C", 0.8349, 0.0008, 0.0138], ["C", 0.6672, 0.1661, 0.0134], ["C", 0.8324, 0.4974, 0.015], ["C", 0.9967, 0.8319, 0.0137], ["C", 0.0018, 0.3343, 0.0123], ["Si", 0.1663, 0.6661, 0.056], ["Si", 0.3335, 0.0007, 0.0554], ["Si", 0.1675, 0.1668, 0.055], ["Si", 0.3332, 0.4997, 0.0552], ["Si", 0.4997, 0.8336, 0.0549], ["Si", 0.4999, 0.3335, 0.0546], ["Si", 0.6663, 0.6663, 0.0553], ["Si", 0.8337, 0.0002, 0.0552], ["Si", 0.6668, 0.1664, 0.0552], ["Si", 0.833, 0.4992, 0.0558], ["Si", 0.9988, 0.833, 0.0554], ["Si", 0.0006, 0.3336, 0.0548], ["C", 0.1667, 0.5, 0.0691], ["C", 0.3333, 0.8333, 0.0691], ["C", 0.1667, 1.0, 0.0691], ["C", 0.3333, 0.3333, 0.0691], ["C", 0.5, 0.6667, 0.0691], ["C", 0.5, 0.1667, 0.0691], ["C", 0.6667, 0.5, 0.0691], ["C", 0.8333, 0.8333, 0.0691], ["C", 0.6667, 1.0, 0.0691], ["C", 0.8333, 0.3333, 0.0691], ["C", 0.0, 0.6667, 0.0691], ["C", 0.0, 0.1667, 0.0691], ["Si", 0.1667, 0.5, 0.1108], ["Si", 0.3333, 0.8333, 0.1108], ["Si", 0.1667, 1.0, 0.1108], ["Si", 0.3333, 0.3333, 0.1108], ["Si", 0.5, 0.6667, 0.1108], ["Si", 0.5, 0.1667, 0.1108], ["Si", 0.6667, 0.5, 0.1108], ["Si", 0.8333, 0.8333, 0.1108], ["Si", 0.6667, 1.0, 0.1108], ["Si", 0.8333, 0.3333, 0.1108], ["Si", 0.0, 0.6667, 0.1108], ["Si", 0.0, 0.1667, 0.1108], ["C", 0.1667, 0.6667, 0.1247], ["C", 0.3333, 0.0, 0.1247], ["C", 0.1667, 0.1667, 0.1247], ["C", 0.3333, 0.5, 0.1247], ["C", 0.5, 0.8333, 0.1247], ["C", 0.5, 0.3333, 0.1247], ["C", 0.6667, 0.6667, 0.1247], ["C", 0.8333, 0.0, 0.1247], ["C", 0.6667, 0.1667, 0.1247], ["C", 0.8333, 0.5, 0.1247], ["C", 0.0, 0.8333, 0.1247], ["C", 0.0, 0.3333, 0.1247], ["Si", 0.1667, 0.6667, 0.1662], ["Si", 0.3333, 0.0, 0.1662], ["Si", 0.1667, 0.1667, 0.1662], ["Si", 0.3333, 0.5, 0.1662], ["Si", 0.5, 0.8333, 0.1662], ["Si", 0.5, 0.3333, 0.1662], ["Si", 0.6667, 0.6667, 0.1662], ["Si", 0.8333, 0.0, 0.1662], ["Si", 0.6667, 0.1667, 0.1662], ["Si", 0.8333, 0.5, 0.1662], ["Si", 0.0, 0.8333, 0.1662], ["Si", 0.0, 0.3333, 0.1662], ["C", 1.0, 0.5, 0.18], ["C", 0.1667, 0.8333, 0.18], ["C", 0.0, 0.0, 0.18], ["C", 0.1667, 0.3333, 0.18], ["C", 0.3333, 0.6667, 0.18], ["C", 0.3333, 0.1667, 0.18], ["C", 0.5, 0.5, 0.18], ["C", 0.6667, 0.8333, 0.18], ["C", 0.5, 1.0, 0.18], ["C", 0.6667, 0.3333, 0.18], ["C", 0.8333, 0.6667, 0.18], ["C", 0.8333, 0.1667, 0.18], ["Si", 1.0, 0.5, 0.2216], ["Si", 0.1667, 0.8333, 0.2216], ["Si", 0.0, 0.0, 0.2216], ["Si", 0.1667, 0.3333, 0.2216], ["Si", 0.3333, 0.6667, 0.2216], ["Si", 0.3333, 0.1667, 0.2216], ["Si", 0.5, 0.5, 0.2216], ["Si", 0.6667, 0.8333, 0.2216], ["Si", 0.5, 1.0, 0.2216], ["Si", 0.6667, 0.3333, 0.2216], ["Si", 0.8333, 0.6667, 0.2216], ["Si", 0.8333, 0.1667, 0.2216], ["C", 0.1667, 0.6667, 0.2355], ["C", 0.3333, 0.0, 0.2355], ["C", 0.1667, 0.1667, 0.2355], ["C", 0.3333, 0.5, 0.2355], ["C", 0.5, 0.8333, 0.2355], ["C", 0.5, 0.3333, 0.2355], ["C", 0.6667, 0.6667, 0.2355], ["C", 0.8333, 0.0, 0.2355], ["C", 0.6667, 0.1667, 0.2355], ["C", 0.8333, 0.5, 0.2355], ["C", 0.0, 0.8333, 0.2355], ["C", 0.0, 0.3333, 0.2355], ["H", 0.1667, 0.6667, 0.2591], ["H", 0.3333, 0.0, 0.2591], ["H", 0.1667, 0.1667, 0.2591], ["H", 0.3333, 0.5, 0.2591], ["H", 0.5, 0.8333, 0.2591], ["H", 0.5, 0.3333, 0.2591], ["H", 0.6667, 0.6667, 0.2591], ["H", 0.8333, 0.0, 0.2591], ["H", 0.6667, 0.1667, 0.2591], ["H", 0.8333, 0.5, 0.2591], ["H", 0.0, 0.8333, 0.2591], ["H", 0.0, 0.3333, 0.2591], ["O", 0.0951, 0.3956, 0.856], ["O", 0.7936, 0.9389, 0.9096], ["Ta", 0.7963, 0.5021, 0.9334], ["Ta", 0.8355, 0.1512, 0.9231], ["Sn", 0.2356, 0.7338, 0.7201], ["Sn", 0.9699, 0.4198, 0.7752], ["O", 0.0126, 0.011, 0.9638], ["Sn", 0.3221, 0.5983, 0.7847], ["O", 0.6435, 0.0273, 0.7994], ["O", 0.7589, 0.4305, 0.6873], ["O", 0.4586, 0.584, 0.8118], ["Sn", 0.169, 0.4852, 0.6628], ["O", 0.0952, 0.9651, 0.9072], ["O", 0.9943, 0.5219, 0.9644], ["O", 0.2758, 0.8444, 0.914], ["O", 0.8104, 0.1534, 0.6379], ["O", 0.0804, 0.9249, 0.8546], ["O", 0.1527, 0.7082, 0.8659], ["O", 0.4437, 0.1938, 0.6908], ["O", 0.0176, 0.1645, 0.9095], ["Ta", 0.8163, 0.5622, 0.7202], ["O", 0.4983, 0.5214, 0.9627], ["O", 0.8413, 0.4403, 0.7447], ["O", 0.0544, 0.0842, 0.726], ["O", 0.1664, 0.5894, 0.7558], ["O", 0.466, 0.6446, 0.7508], ["O", 0.3218, 0.6528, 0.6395], ["O", 0.3753, 0.1125, 0.897], ["O", 0.475, 0.6662, 0.9129], ["O", 0.3461, 0.1677, 0.638], ["Sn", 0.8148, 0.3002, 0.6652], ["O", 0.8891, 0.2068, 0.755], ["O", 0.6615, 0.3209, 0.639], ["Sn", 0.1639, 0.1399, 0.9349], ["O", 0.8147, 0.6325, 0.9653], ["O", 0.9913, 0.4782, 0.6412], ["Sn", 0.4466, 0.3111, 0.8768], ["O", 0.9991, 0.8568, 0.7664], ["O", 0.5061, 0.4899, 0.6409], ["O", 0.5606, 0.7758, 0.6964], ["O", 0.6428, 0.0851, 0.9131], ["O", 0.3781, 0.9779, 0.8488], ["O", 0.0109, 0.1281, 0.8], ["Sn", 0.3208, 0.0099, 0.6664], ["O", 0.3369, 0.1598, 0.961], ["Ta", 0.6299, 0.7148, 0.7284], ["O", 0.3363, 0.7789, 0.7977], ["O", 0.7579, 0.8216, 0.8041], ["O", 0.8385, 0.1656, 0.9637], ["O", 0.7922, 0.791, 0.8638], ["O", 0.1867, 0.8458, 0.6391], ["O", 0.5517, 0.8094, 0.8512], ["O", 0.2474, 0.9188, 0.7347], ["O", 0.7299, 0.6223, 0.7532], ["O", 0.8322, 0.3097, 0.8088], ["Sn", 0.4824, 0.9073, 0.8252], ["O", 0.1849, 0.3291, 0.9623], ["O", 0.8397, 0.6898, 0.6414], ["Ta", 0.0705, 0.9157, 0.7283], ["O", 0.8641, 0.4783, 0.8632], ["O", 0.9537, 0.1048, 0.8543], ["Sn", 0.5124, 0.1493, 0.9322], ["O", 0.1838, 0.5366, 0.9162], ["Ta", 0.1695, 0.6929, 0.9398], ["Sn", 0.8115, 0.0192, 0.7849], ["O", 0.576, 0.2947, 0.8453], ["Sn", 0.9156, 0.8685, 0.6661], ["Ta", 0.6021, 0.9332, 0.6705], ["O", 0.6793, 0.8421, 0.9649], ["O", 0.9229, 0.5681, 0.7984], ["Sn", 0.0425, 0.5044, 0.8831], ["O", 0.01, 0.0174, 0.6367], ["O", 0.1424, 0.413, 0.7974], ["Sn", 0.8964, 0.1292, 0.715], ["O", 0.2424, 0.5752, 0.7002], ["O", 0.3924, 0.885, 0.6889], ["O", 0.8185, 0.9795, 0.6824], ["O", 0.6145, 0.3499, 0.9122], ["O", 0.5259, 0.5205, 0.8677], ["O", 0.1167, 0.941, 0.6848], ["O", 0.6807, 0.3344, 0.9633], ["Ta", 0.2232, 0.902, 0.8758], ["O", 0.5033, 0.9967, 0.64], ["Ta", 0.1097, 0.2616, 0.832], ["Ta", 0.7607, 0.4159, 0.8297], ["O", 0.8593, 0.7795, 0.7085], ["Sn", 0.6675, 0.7458, 0.9281], ["Ta", 0.6076, 0.6715, 0.8411], ["O", 0.9919, 0.6228, 0.9156], ["Ta", 0.948, 0.9621, 0.8787], ["O", 0.695, 0.1166, 0.692], ["O", 0.492, 0.011, 0.9637], ["O", 0.6545, 0.8451, 0.6391], ["O", 0.2697, 0.2588, 0.8466], ["O", 0.7479, 0.9126, 0.7443], ["O", 0.7472, 0.6255, 0.9139], ["Sn", 0.3342, 0.495, 0.9348], ["O", 0.7091, 0.5676, 0.821], ["O", 0.1707, 0.3326, 0.6394], ["O", 0.3051, 0.6519, 0.9644], ["O", 0.023, 0.6863, 0.7154], ["Sn", 0.5465, 0.3785, 0.6701], ["O", 0.9837, 0.3174, 0.6894], ["O", 0.3185, 0.3228, 0.9119], ["Sn", 0.8496, 0.7059, 0.7909], ["O", 0.8878, 0.3443, 0.9121], ["O", 0.6137, 0.5389, 0.7045], ["O", 0.1639, 0.824, 0.9668]]}, "definitions": "The barrier for holes is the channel's valence edge less the insulator's, and that for electrons is the insulator's conduction edge less the channel's. By our own rule, the glass's valence edge passes over one filled level for every 20 anions, which in oxides usually puts it 0.2 to 0.7 eV under the highest, and with nitrogen can put it further. Its conduction edge passes over up to as many empty levels that are spread over fewer than ten atoms.", "run_times": ["r²SCAN and HSE06 on the channel's crystal (8 atoms): 8 s on 16 vCPUs (Intel Xeon).", "melt, quench and vibrations of the glass with PET-MAD, 6 runs (112 atoms): 1,865 to 2,452 s each on 4 vCPUs (AMD EPYC).", "r²SCAN relaxation of the glass in the DFT code, 6 runs (112 atoms): 153 to 952 s each on 16 vCPUs (AMD EPYC, Intel Xeon).", "levels of the glass in the DFT code, once with HSE06 and twice with dielectric-dependent PBE0, 6 runs (112 atoms): 381 to 1,181 s each on 16 vCPUs (AMD EPYC, Intel Xeon).", "melt and quench of the insulator on the channel with PET-MAD, 10 runs (276 atoms): 595 to 3,825 s each on 16 vCPUs (AMD EPYC, Intel Xeon).", "r²SCAN relaxation of the stack in the DFT code, 10 runs (372 atoms): 335 to 848 s each on 16 vCPUs (Intel Xeon)."]}